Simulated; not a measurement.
{"formula": "CeOF2", "space_group": "P4/mmm", "property": "refractive index and optical absorption", "method": {"name": "r²SCAN by independent particles, moved to HSE06's gap, without excitons, local fields, phonons or spin–orbit coupling", "program": "dft", "known_error": "In our tests on 54 crystals with direct gaps over 1.2 eV, it missed the refractive index measured below the gap by 3% on average, while Abbe numbers were about a quarter too high, and absorption near the edge was often only half the measured."}, "notes": ["r²SCAN misplaces the f levels of Ce, so the transitions from or to them are unreliable.", "The onsets share the error of HSE06's gap. In our three tests on gaps that end in an empty f level, HSE06 without spin–orbit coupling lay 0 to 1.1 eV above the measured optical gap.", "The remaining notes are on the crystal's structure and ground state.", "The gap of a halide in r²SCAN is typically 25 to 35% too narrow, by our tests."], "caution": "Some of these results are doubtful; see the notes after them.", "structure": {"cell": {"a": 4.566, "c": 4.15}, "sites": [["Ce", "1a", 0, 0, 0], ["O", "1b", 0, 0, 0.5], ["F", "2f", 0, 0.5, 0]], "relaxed_in": "r²SCAN", "starting_structure": "a calculated one from the Alexandria database"}, "values": {"refractive_index_at_long_wavelengths": 1.65, "electronic_permittivity": 2.72, "refractive_index_at_589_nm": 1.69, "refractive_index_at_589_nm_by_polarisation": {"across c": 1.5, "along c": 2.01}, "birefringence_at_long_wavelengths": 0.461, "birefringence_at_589_nm": 0.512, "abbe_number": 25, "onset_of_direct_absorption_at_1_per_μm_eV": 5.01, "onset_above_band_gap_eV": 1.32, "onset_of_direct_absorption_at_10_per_μm_eV": 5.13, "direct_absorption_at_589_nm_per_μm": 0, "efficiency_of_an_ideal_solar_cell_0.5_μm_thick_by_direct_absorption_percent": 0.0}, "ground_state": {"method": "r²SCAN", "program": "dft", "energy_above_hull_meV_per_atom": 96, "magnetic_order": "none"}, "notes_on_the_results": {"notes": ["Every transition is moved up by 1.83 eV, which makes the least direct gap 3.90 eV, as in HSE06. The band gap in HSE06 is 3.69 eV, and without phonons nothing is absorbed between the two.", "The transition across r²SCAN's least direct gap, at Γ, is forbidden or nearly so: its Kane energy 2|p|²/m is under 0.01 eV. No transition at that point up to 3.0 eV higher has a mean Kane energy of 1 eV.", "Direct absorption that is under 1 per μm, but can still matter in a thick piece, begins at the least direct gap of 3.90 eV.", "The polarisations' onsets lie close together: their spread, from where one reaches 1 per μm to where all do, is 0.06 eV.", "Up to 11 eV, the mean ε₂, smoothed by 0.1 eV, has peaks of 8.1 at 6.1 eV and 1.6 at 10.3 eV.", "Spin–orbit coupling, which is left out, narrows the least direct gap by 0.16 eV, and may move the onsets by as much.", "The remaining notes are on the crystal's structure and ground state.", "Another structure of this formula, one from our own calculations in space group P6_3/mmc, lies 80 meV per atom below the crystal."]}, "run_times": {"this_property": ["HSE06 single point with band energies (4 atoms, 108 k-points, bands at 4 k-points): 17 s on 16 vCPUs (Intel Xeon).", "r²SCAN single point with independent-particle optics (4 atoms, 180 k-points, 45-point k-mesh for the optics, 46 bands, k·p interpolation between the k-points): 29 s on 4 vCPUs (Intel Xeon).", "r²SCAN single point with independent-particle optics (4 atoms, 180 k-points, 1 k-point for the optics, 20 empty bands): 4 s on 4 vCPUs (AMD EPYC).", "Together these used 6.7 vCPU-minutes."]}}